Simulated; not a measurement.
{"formula": "V2Se9", "space_group": "C2/c", "property": "band gap and magnetic moments under pressure", "method": {"name": "r²SCAN+rVV10, from cells of slightly less and more volume with the shape and atoms relaxed, at 0 K", "program": "dft", "known_error": "In our tests of r²SCAN on nine mostly stiff crystals without moments, the gap's dE/d ln V was on average 1.0 eV from the measured one and its dE/dP 7 meV per GPa, though a soft crystal's error per GPa can be many times that, and those tests say nothing of a magnet's slopes."}, "notes": ["Its molecules, chains or layers are only weakly bound to one another, so the modulus, and any slope per GPa, is rough.", "The remaining notes are on the crystal's structure and ground state.", "Without a U, the gap in r²SCAN+rVV10 of a compound with moments on an open d shell can be several times too narrow.", "r²SCAN+rVV10 can choose the wrong magnetic order, or give one to a crystal that really has none."], "values": {"gap_slope_with_pressure_meV_per_GPa": -125, "gap_slope_with_log_volume_eV": 2.2, "least_direct_gap_slope_with_log_volume_eV": 2.0, "log_moment_slope_with_log_volume": 0.7, "hydrostatic_bulk_modulus_GPa": 17.6}, "structure": {"cell": {"a": 10.705, "b": 12.461, "c": 8.146, "beta": 94.73}, "sites": [["V", "8f", 0.126, 0.2328, 0.4117], ["Se", "4e", 0, 0.0852, 0.25], ["Se", "8f", 0.0599, 0.1512, 0.9609], ["Se", "8f", 0.1011, 0.3109, 0.1093], ["Se", "8f", 0.1658, 0.341, 0.676], ["Se", "8f", 0.2396, 0.4139, 0.4441]], "relaxed_in": "r²SCAN+rVV10", "starting_structure": "a guess, made by putting other elements into another crystal's structure, and relaxing or resizing it with learned potentials"}, "ground_state": {"method": "r²SCAN+rVV10", "program": "dft", "energy_above_hull_meV_per_atom": 0, "band_gap_eV": 0.89, "magnetic_order": "antiferromagnetic"}, "notes_on_the_results": {"notes": ["With 2% less and more volume (steps of 0.02 in ln V), and the shape and atoms relaxed, in the same magnetic order, the pressure changes by +0.38 and −0.32 GPa, which is a bulk modulus of 17.6 GPa. Each 1% of volume changes a by 0.24%, b by 0.49% and c by 0.30%, and the angles too.", "The r²SCAN+rVV10 gap changes by −45 meV when squeezed and by +43 meV when stretched, so dE/d ln V is 2.20 eV and dE/dP is −125.4 meV per GPa.", "The least direct gap changes by −41 meV when squeezed and by +39 meV when stretched, so its dE/d ln V is 2.00 eV and its dE/dP is −113.7 meV per GPa.", "The integral of the spin density's size, which is 0.29 μB per atom, changes by −1.47% when squeezed and by +1.35% when stretched, so d ln m/d ln V is 0.70.", "The remaining notes are on the crystal's structure and ground state.", "The crystal's relaxation began in space group P-1 with 22 atoms in the primitive cell, and ended within 0.03 Å of the higher symmetry of space group C2/c."]}, "run_times": {"this_property": ["r²SCAN+rVV10 relaxation in a fixed cell, 11 runs (44 atoms, 40 k-points, spin-polarised): from 1.8 min (1 step) to 4.9 min (7 steps) on 16 vCPUs (AMD EPYC), summing to 37 min.", "r²SCAN+rVV10 single point with band energies, 3 runs (44 atoms, 40 k-points, spin-polarised): from 2.4 min (bands at 35 k-points) to 3.0 min (bands at 55 k-points) on 16 vCPUs (AMD EPYC), summing to 8.1 min.", "Together these used 12 vCPU-hours."]}}